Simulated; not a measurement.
{"formula": "KHgIBr2", "space_group": "P2_1/m", "property": "relaxed structure and formation energy", "method": {"name": "r²SCAN+rVV10", "program": "dft"}, "notes": ["A learned potential took the relaxation's first steps, and DFT finished it. No distortion of lower symmetry was looked for, except any that an order of spins or orbitals brings, so the crystal may be unstable against one.", "The values with spin–orbit coupling rest on a further run, with no atom moved. All the others leave it out.", "The hull is built from a list of measured and predicted phases of these elements, in the same method. Most of those were relaxed by a learned potential and then loosely by DFT, which in a few left the potential's cell as it was.", "A label such as Br1 counts that element's sites, in the structure's order.", "Our list of phases has no other structure of this formula, so none was compared.", "The gap of a halide in r²SCAN+rVV10 is typically 25 to 35% too narrow, by our tests."], "caution": "Some of these results are doubtful; see the notes after them.", "structure": {"cell": {"a": 8.137, "b": 6.087, "c": 7.304, "beta": 80.23}, "sites": [["K", "2e", 0.3827, 0.25, 0.2098], ["Hg", "2e", 0.0427, 0.25, 0.6976], ["I", "2e", 0.3733, 0.25, 0.703], ["Br", "2e", 0.7553, 0.25, 0.9102], ["Br", "2e", 0.9753, 0.25, 0.3423]], "relaxed_in": "r²SCAN+rVV10", "before_relaxation": {"source": "a calculated one from the Alexandria database", "space_group": "P2_1/m", "cell": {"a": 7.932, "b": 6.401, "c": 8.731, "beta": 95.85}, "sites": [["K", "2e", 0.2472, 0.25, 0.1357], ["Hg", "2e", 0.1044, 0.25, 0.6542], ["I", "2e", 0.4364, 0.25, 0.7704], ["Br", "2e", 0.8912, 0.25, 0.8775], ["Br", "2e", 0.9401, 0.25, 0.3767]]}}, "values": {"formation_energy_eV_per_atom": -1.026, "energy_above_hull_meV_per_atom": 40, "cohesive_energy_eV_per_atom": 2.24, "band_gap_eV": 2.36, "gap_is_direct": true, "least_direct_gap_eV": 2.36, "density_g_per_cm3": 4.9, "volume_Å3_per_atom": 35.65, "magnetic_order": "none", "formation_energy_with_spin_orbit_eV_per_atom": -1.021, "band_gap_with_spin_orbit_eV": 2.26, "least_direct_gap_with_spin_orbit_eV": 2.26, "dimensions_of_bonding": 3, "is_polar": false, "nearest_neighbours_Å": {"Hg–Br": 2.58, "Hg–I": 2.7, "K–Br": 3.29}, "neighbours": {"K": "4 Br (1 at 3.29, 2 at 3.41 and 1 at 3.42 Å) and 4 I (1 at 3.59, 1 at 3.72 and 2 at 3.75 Å) [distorted KBr₄I₄ cube]", "Hg": "4 Br (1 at 2.58, 1 at 2.74 and 2 at 3.06 Å) and 1 I at 2.70 Å", "I": "1 Hg at 2.70 Å and 4 K (1 at 3.59, 1 at 3.72 and 2 at 3.75 Å)", "Br1": "1 Hg at 2.58 Å and 3 K (2 at 3.41 and 1 at 3.42 Å)", "Br2": "3 Hg (1 at 2.74 and 2 at 3.06 Å) and 1 K at 3.29 Å"}, "lowest_mixture_of_other_formulas": [{"formula": "K4HgBr6", "space_group": "P4/mnc", "share_of_atoms": 0.367, "formation_energy_eV_per_atom": -1.602, "structure_is_by_analogy": true}, {"formula": "KHgBr3", "space_group": "Pnma", "share_of_atoms": 0.333, "formation_energy_eV_per_atom": -1.136, "structure_is_by_analogy": true}, {"formula": "HgI2", "space_group": "Cmc2_1", "share_of_atoms": 0.3, "formation_energy_eV_per_atom": -0.332, "structure_is_from": "the Materials Project"}], "energy_above_that_mixture_meV_per_atom": 40}, "notes_on_the_results": {"notes": ["The crystal's relaxation moved far from the starting structure.", "Through its 1 I and 4 Br, Hg shares edges with 2 Hg, and corners with 2 Hg (Hg–Br–Hg 167°). That count leaves out K.", "The formation energy is relative to bcc K, solid Hg, solid I₂ and solid Br₂.", "No moments survive from a start with parallel spins.", "The band gap is direct, at Γ."], "on_the_method": {"known_error": "On compounds with a large volume per atom in our tests, it missed measured formation enthalpies by 0.06 eV per atom and volumes by 1.7% on average. Its competing phases and elements may have used any of our builds. Put on one zero, their energies agreed within 0.13 meV per atom in nine of ten, but about one magnetic run in fifty ended in another state."}}, "run_times": {"relaxation_and_ground_state": ["The learned potential PET-MAD, first guess at the structure, which DFT may not use (10 atoms): 12 s on 4 vCPUs (Intel Xeon).", "r²SCAN+rVV10 single point, 2 runs (10 atoms): 17 s (16 k-points) and 27 s (24 k-points, spin-polarised) on 4 vCPUs (Intel Xeon).", "r²SCAN+rVV10 relaxation, 3 runs (10 atoms): from 12 s (32 k-points, 7 steps) to 26 s (24 k-points, 16 steps) on 16 vCPUs (Intel Xeon), summing to 51 s.", "r²SCAN+rVV10 single point with band energies (10 atoms, 32 k-points, bands at 84 k-points): 13 s on 16 vCPUs (Intel Xeon).", "r²SCAN+rVV10 single point with band energies (10 atoms, 32 k-points, bands at 20 k-points): 22 s on 4 vCPUs (Intel Xeon).", "r²SCAN+rVV10+SOC single point with band energies (10 atoms, 16 k-points, bands at 12 k-points): 17 s on 16 vCPUs (Intel Xeon).", "Together these used 27 vCPU-minutes."]}}